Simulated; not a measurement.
{"formula": "CaSn5Te6", "space_group": "C2/m", "property": "lattice thermal conductivity", "of": {"temperature_K": 300}, "method": {"name": "the phonons' Boltzmann equation with three-phonon, four-phonon and isotope scattering, and wave-like tunnelling between branches, on forces from r²SCAN+rVV10", "program": "The DFT code, phono3py 4.13 and FourPhonon 1.3, with our own scripts for the force constants", "known_error": "In our test of r²SCAN near 300 K on 7 crystals with such strongly damped phonons, it was typically a factor of 1.4 from the measured value, and mostly too low. Our tests had no runs at half the displacements."}, "notes": ["The crystal is taken as perfectly ordered, and any mixing of its elements on one kind of site, as in a solid solution, would usually lower the conductivity, and greatly if their masses differ widely.", "The conductivity is a mean over directions, for the perfect lattice as it is at 0 K, whether or not that survives to this temperature.", "The force constants were fitted to the forces in 118 randomly displaced supercells, with Born charges found by perturbation theory with r²SCAN.", "The strongest bonds set the cubic forces' share, which says little of a loosely held atom.", "The carriers' medians are weighted by the heat that each mode carries, and that of the free path needn't be the product of the other two. These medians follow whichever modes still carry the heat, so more scattering can raise them.", "Branches are counted from the lowest at each wavevector.", "The phonons' mesh has 810 wavevectors, and a listed mode's share of the heat is that of all its equivalent wavevectors together. The modes nearest Γ also stand for the longer waves that the mesh misses, so their shares, and those of the lowest frequencies, depend on the mesh. The four-phonon rates are sampled at random, so the lifetime and share of a mode that is scattered mostly that way can be far off.", "Tunnelling between branches is in the conductivity, and is left out of the shares of the heat and of the medians.", "This cell is nearly made up of copies of a smaller one, whose branches it folds together, so tunnelling's share isn't settled. In our test, on structures that a learned potential relaxed and with its forces, practically pure MgO, Si and AlN in cells of 16 to 64 atoms got 11 to 25% less conductivity than in their own cells, and up to 22% of it counted as tunnelling, against under 1%.", "An element's sites are numbered in the order in which the structure lists them.", "Wavevectors q are in the reciprocal axes of the conventional cell. After ≡ comes the shortest equivalent one.", "The values leave out spin–orbit coupling.", "The remaining notes are on the crystal's structure and ground state.", "The ground state's two gaps alone don't show whether spin–orbit coupling has inverted the bands.", "Without spin–orbit coupling, a narrow gap in r²SCAN+rVV10 of a compound of Sb, Te, Hg or Tl can be too wide as well as too narrow.", "With spin–orbit coupling a gap in r²SCAN+rVV10 is usually too narrow, unless the bands are inverted, so it needn't be nearer the real one than the gap without."], "caution": "Some of these results are doubtful; see the notes after them.", "values": {"conductivity_W_per_m_K": 1.0, "conductivity_by_axis_W_per_m_K": {"a": 1.0, "b": 1.0, "c": 1.1}, "principal_conductivities_W_per_m_K": [0.98, 1.0, 1.1], "isotopically_pure_conductivity_W_per_m_K": 1.0, "conductivity_in_100_nm_grains_W_per_m_K": 0.98, "conductivity_by_axis_within_one_100_nm_grain_W_per_m_K": {"a": 1.0, "b": 0.94, "c": 1.0}, "frequency_below_which_heat_is_carried_in_100_nm_grains_cm-1": {"50%": 47, "90%": 92}, "percent_of_heat_by_the_lowest_three_branches_in_100_nm_grains": 44, "lattice_thermal_diffusivity_mm2_per_s": 0.81, "isochoric_heat_capacity_MJ_per_m3_K": 1.27, "heat_carriers": {"median_free_path_nm": 2.5, "median_speed_km_per_s": 1.4, "median_lifetime_ps": 1.6, "percent_of_heat_capacity_that_carries_half_the_heat": 5.8}, "frequency_below_which_heat_is_carried_cm-1": {"50%": 45, "90%": 91}, "percent_of_heat_by_frequency_cm-1": {"0 to 20": 17, "20 to 40": 27, "40 to 60": 20, "60 to 80": 16, "80 to 100": 15, "100 to 120": 4, "over 120": 1}, "percent_of_heat_by_branch": {"1": 23, "2": 15, "3": 9, "4": 4, "5": 3, "6": 3, "7 to 36": 43}, "modes_that_carry_the_most_heat": [{"branch": 1, "at": "q = (0, 1/5, 1/9)", "equivalent_wavevectors": 4, "frequency_cm-1": 11, "speed_km_per_s": 1.7, "lifetime_ps": 40, "percent_of_heat": 1.8}, {"branch": 1, "at": "q = (1/9, 1/5, 0)", "equivalent_wavevectors": 4, "frequency_cm-1": 10, "speed_km_per_s": 1.7, "lifetime_ps": 31, "percent_of_heat": 1.3}, {"branch": 1, "at": "q = (0, 1/5, 0)", "equivalent_wavevectors": 2, "frequency_cm-1": 7, "speed_km_per_s": 1.4, "lifetime_ps": 66, "percent_of_heat": 1.2}, {"branch": 2, "at": "q = (1/9, 0, −1/9)", "equivalent_wavevectors": 2, "frequency_cm-1": 9, "speed_km_per_s": 1.4, "lifetime_ps": 49, "percent_of_heat": 0.9}, {"branch": 3, "at": "q = (0, 1/5, 0)", "equivalent_wavevectors": 2, "frequency_cm-1": 18, "speed_km_per_s": 3.6, "lifetime_ps": 7.4, "percent_of_heat": 0.9}, {"branch": 3, "at": "q = (0, 0, 1/9)", "equivalent_wavevectors": 2, "frequency_cm-1": 17, "speed_km_per_s": 3.2, "lifetime_ps": 9.2, "percent_of_heat": 0.8}, {"branch": 3, "at": "q = (1/9, 0, 0)", "equivalent_wavevectors": 2, "frequency_cm-1": 16, "speed_km_per_s": 3.2, "lifetime_ps": 9.2, "percent_of_heat": 0.8}, {"branch": 2, "at": "q = (0, 1/5, 1/9)", "equivalent_wavevectors": 4, "frequency_cm-1": 15, "speed_km_per_s": 3.1, "lifetime_ps": 5.0, "percent_of_heat": 0.7}], "heat_capacity_weighted_anharmonic_linewidth_percent_of_frequency": 6.6, "that_linewidth_without_four_phonon_scattering_percent": 4.3, "cubic_forces_at_classical_thermal_displacements_percent_of_harmonic": 26, "four_phonon_percent_of_heat_carrying_phonons_scattering": 26, "tunnelling_percent_of_conductivity": null}, "structure": {"cell": {"a": 7.772, "b": 13.464, "c": 7.777, "beta": 109.44}, "sites": [["Ca", "2a", 0, 0, 0], ["Sn", "2d", 0, 0.5, 0.5], ["Sn", "4g", 0, 0.3319, 0], ["Sn", "4h", 0, 0.1641, 0.5], ["Te", "4i", 0.2506, 0, 0.7516], ["Te", "8j", 0.2498, 0.1667, 0.2497]], "relaxed_in": "r²SCAN+rVV10", "starting_structure": "a calculated one from the Alexandria database"}, "ground_state": {"method": "r²SCAN+rVV10", "program": "dft", "energy_above_hull_meV_per_atom": 21, "magnetic_order": "none"}, "notes_on_the_results": {"notes": ["Each supercell was also run at half its displacements. The harmonic constants were fitted to the combination of both sets of forces in which the quartic ones cancel.", "The direction of the lowest principal value lies 26° from the normal to b and c.", "The conductivity would be 26% higher without four-phonon scattering, and 3% lower in the relaxation-time approximation.", "Our own correction for the longest sound waves, which phono3py's mesh samples poorly, gives 3% of the conductivity.", "The grains' walls are taken to scatter every phonon. The conductivity in grains includes 0.45 W/(m K) of tunnelling, which was calculated again with the walls' scattering added to the modes' widths. The values by axis within one grain include tunnelling.", "Tunnelling isn't calculated again for the mean values without four-phonon scattering and with one isotope of each element, but is held at 0.45 W/(m K).", "By the fitted force constants, the lowest optical mode at Γ is 14 cm⁻¹, moving the atoms mostly along c, with 61% of its kinetic energy on Sn (34% on Sn2 and 26% on Sn3) and 38% on Te (32% on Te2); and the lowest mode of the waves that double the cell, at the zone-boundary point q = (1, 0, 0) ≡ (0, 1, 0), is 31 cm⁻¹, with 56% of its kinetic energy on Sn (29% on Sn2 and 27% on Sn3) and 44% on Te (44% on Te2). Under 40 cm⁻¹ the fit can be off by tens of cm⁻¹, and can hide a weak instability. A mode can be low because its atoms are heavy, so these shares needn't show which atom is held most loosely.", "At 300 K its phonons are strongly damped. Heat then also shifts their frequencies, which is left out, and can change the value by a third or more.", "A separate calculation of its harmonic spectrum, by frozen waves, found no imaginary mode at its own wavevectors."]}, "run_times": {"this_property": ["Drawing of randomly displaced supercells: 1 s on 4 vCPUs (AMD EPYC).", "r²SCAN+rVV10 single point, 122 runs: from 9 s (36 atoms, 12 k-points) to 87 s (60 atoms, 12 k-points) on 16 vCPUs, summing to 69 min.", "r²SCAN DFPT permittivity and Born charges with their ground state (12 atoms, 108 k-points, 336-point k-mesh for the density and further k-points of its own for the field's response): 7.3 min on 16 vCPUs (Intel Xeon).", "r²SCAN+rVV10 single point, 116 runs: from 40 s (36 atoms, 12 k-points) to 7.5 min (60 atoms, 12 k-points) on 4 vCPUs (Intel Xeon), summing to 5.5 h.", "r²SCAN+rVV10 single point, 2 runs (60 atoms, 18 k-points): 67 s to 2.0 min each on 16 vCPUs (Intel Xeon).", "phono3py and FourPhonon, phonon Boltzmann transport with three-phonon scattering and randomly sampled four-phonon processes, after a fit of force constants to given forces (12 atoms, 810 three-phonon q-points): 9.3 min on 16 vCPUs (AMD EPYC).", "Together these used 46 vCPU-hours."]}}